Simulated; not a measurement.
{"formula": "Mn3B4", "space_group": "Immm", "property": "relaxed structure and ground state", "method": {"name": "SCAN", "program": "VASP 6.6.1", "in_general": "The crystal is relaxed with density functional theory in VASP, a plane-wave PAW code, using SCAN, a meta-GGA functional, with spin. DFT starts from a learned potential's guess (PET-MAD or PET-OMat) where that lies near the starting structure, and from the starting structure too where the guess goes far. A few collinear magnetic orders are tried wherever a moment survives, and the relaxation keeps the starting symmetry unless such an order lowers it. All this is at 0 K, for perfectly ordered crystals, without zero-point energy, spin–orbit coupling, a Hubbard U or long-range dispersion forces. VASP gives the energies, forces and stresses, and our own optimiser moves the atoms and the cell, with the stress corrected for the finite cutoff."}, "structure": {"cell": {"a": 2.936, "b": 3.005, "c": 12.822}, "sites": [["Mn", "2a", 0, 0, 0], ["Mn", "4j", 0.5, 0, 0.1876], ["B", "4i", 0, 0, 0.4333], ["B", "4j", 0.5, 0, 0.3583]], "relaxed_in": "SCAN", "starting_structure": "a measured one from the Crystallography Open Database", "before_relaxation": {"space_group": "Immm", "cell": {"a": 2.96, "b": 3.032, "c": 12.86}, "sites": [["Mn", "2a", 0, 0, 0], ["Mn", "4j", 0.5, 0, 0.186], ["B", "4i", 0, 0, 0.443], ["B", "4j", 0.5, 0, 0.371]]}}, "values": {"volume_Å3_per_atom": 8.08, "density_g_per_cm3": 6.11, "formation_energy_eV_per_atom": -0.356, "band_gap_eV": 0.0, "magnetic_order": "ferromagnetic", "net_spin_moment_μB_per_formula_unit": 6.97, "largest_atomic_spin_moment_μB": 2.45}, "measured": ["Measured at an unlisted temperature: a = 2.960 Å, b = 3.032 Å and c = 12.860 Å (Acta Chemica Scandinavica, 1950; COD 1511484). The relaxed volume is 2.0% smaller. Only the cell is compared, since that entry's coordinates are uncertain."], "notes_on_the_results": {"notes": ["Relaxed Mn₃B₄: space group Immm, 7 atoms in the primitive cell, 8.08 Å³ per atom, 6.11 g/cm³", "Neighbours: Mn1 has 12 B (8 at 2.27 and 4 at 2.36 Å) and 8 Mn (4 at 2.82, 2 at 2.94 and 2 at 3.01 Å). Mn2 has 7 B (2 at 2.16, 4 at 2.18 and 1 at 2.19 Å) and 10 Mn at 2.64 to 3.01 Å. B1 has 3 B (1 at 1.71 and 2 at 1.75 Å) and 6 Mn (2 at 2.16 and 4 at 2.27 Å). B2 has 2 B at 1.75 Å (114° apart) and 7 Mn (4 at 2.18, 1 at 2.19 and 2 at 2.36 Å).", "DFT ends in this structure both from the starting structure and from a learned potential's guess.", "Formation energy: −0.356 eV per atom, from antiferromagnetic δ-Mn (space group Im-3m, not its usual form) and α-rhombohedral B (space group R-3m).", "Magnetism: ferromagnetic, with a net moment of 6.97 μB per formula unit (μ₀M = 1.436 T). The moments within atomic spheres, whose radii are about 0.4 of each atom's shortest bond and so grow with it, are Mn1 2.45, Mn2 2.30, B1 −0.05, B2 −0.10 μB.", "This is the lowest state found from 19 collinear starts. On the structure relaxed from parallel spins, rougher runs with fewer k-points give the states these energies in meV per Mn, by the share of pairs that are opposed: parallel, 0; none of Mn2–Mn2 at 2.64 Å and half of Mn1–Mn2 at 2.82 Å, +37; none of Mn2–Mn2 at 2.64 Å and all of Mn1–Mn2 at 2.82 Å, +44; all of Mn2–Mn2 at 2.64 Å and all of Mn1–Mn2 at 2.82 Å, +132. With each relaxed and with the full k-points, the best other state lies 32 meV per Mn higher. The list leaves out further states, from +58 up.", "Band gap (SCAN): none, so it is a metal. Its electrons could fill whole bands, but these overlap the next by at least 1.76 eV. The density of states at the Fermi level, averaged over about 0.1 eV, is 0.27 per eV per atom. Its spin polarisation is 5%, in favour of the majority spin."]}, "run_times": {"this_calculation": ["VASP, SCAN single point, 17 runs (light settings): from 2.1 min (7 atoms, 100 k-points, spin-polarised) to 14 min (14 atoms, 216 k-points, spin-polarised) on 4 vCPUs, summing to 1.9 h.", "VASP, SCAN single point, 13 runs (spin-polarised): from 4.6 min (14 atoms, 240 k-points, light settings) to 16 min (28 atoms, 144 k-points, light settings) on 16 vCPUs, summing to 91 min.", "The learned potential PET-OMat, finite-difference Hessian to precondition DFT's relaxation, 9 runs: from 10 s (14 atoms) to 19 s (28 atoms) on 4 vCPUs (AMD EPYC), summing to 2.2 min.", "VASP, SCAN relaxation, 7 runs (spin-polarised): from 7.7 min (7 atoms, 384 k-points, 4 steps) to 29 min (14 atoms, 200 k-points, 5 steps) on 16 vCPUs, summing to 1.9 h.", "VASP, SCAN relaxation, 2 runs (spin-polarised): 19 min (14 atoms, 450 k-points, 3 steps) and 49 min (28 atoms, 96 k-points, 5 steps) on 32 vCPUs.", "VASP, SCAN single point with band energies (7 atoms, 800 k-points, bands at 327 k-points, spin-polarised): 8.4 min on 16 vCPUs (Intel Xeon).", "Together these used 100 vCPU-hours."]}}